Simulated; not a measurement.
{"formula": "Co(NO3)2·2H2O", "space_group": "P2_1/c", "property": "a calculation that gave no result", "of": {"calculation": "the peeling of one layer"}, "method": {"name": "the peeling of one layer, for the crystal as relaxed in r²SCAN+U+rVV10 (U = 2.3 eV on Co)", "program": "The DFT code for the ground state"}, "notes": ["Those differ slightly, which adds to the error of any difference between the runs, and can by itself fail a check.", "The remaining notes are on the crystal's structure and ground state.", "In our tests on oxides, the gap in r²SCAN with a U missed measured ones by 0.5 eV on average, and was about as often too wide as too narrow.", "r²SCAN+U+rVV10 can choose the wrong magnetic order, or give one to a crystal that really has none."], "structure": {"cell": {"a": 5.59, "b": 8.491, "c": 7.953, "beta": 132.28}, "sites": [["Co", "2a", 0, 0, 0], ["N", "4e", 0.0843, 0.1999, 0.3475], ["H", "4e", 0.3705, -0.0128, 0.7788], ["H", "4e", 0.4648, 0.6112, 0.1677], ["O", "4e", 0.0418, 0.5728, 0.267], ["O", "4e", 0.0493, 0.7387, 0.5894], ["O", "4e", 0.3232, 0.242, 0.8939], ["O", "4e", 0.4909, 0.0119, 0.2552]], "relaxed_in": "r²SCAN+U+rVV10 (U = 2.3 eV on Co)", "starting_structure": "a calculated one from the Materials Project"}, "ground_state": {"method": "r²SCAN+U+rVV10", "program": "dft", "energy_above_hull_meV_per_atom": 0, "magnetic_order": "antiferromagnetic"}, "notes_on_the_results": {"notes": ["One of the crystal's layers was to be taken out into vacuum, but its electrons with a U went into other orbitals than they fill in the crystal."]}, "run_times": {"this_calculation": ["r²SCAN+U+rVV10 single point, 2 runs (30 atoms, spin-polarised): 16 s (63 k-points) and 50 s (9 k-points, cell with vacuum) on 16 vCPUs (AMD EPYC).", "r²SCAN+U+rVV10 relaxation in a fixed cell (30 atoms, 9 k-points, spin-polarised, cell with vacuum, 10 steps): 84 s on 16 vCPUs (AMD EPYC).", "r²SCAN+U+rVV10 relaxation in a fixed cell (30 atoms, 9 k-points, spin-polarised, cell with vacuum, 9 steps): 15 min on 32 vCPUs (AMD EPYC).", "Together these used 8.9 vCPU-hours."]}}